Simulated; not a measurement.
{"formula": "Pt2MnGe", "space_group": "Cmcm", "property": "magnetic ground state among collinear orders", "method": {"name": "r²SCAN", "program": "dft", "known_error": "On metals of V to Ni other than oxides and halides in our tests, it told rightly whether a magnet has a net moment or is an antiferromagnet in 82 of 96, made strong magnets' net moments 14% too large on average, and gave moments to 13 of 22 that have no magnetic order. Its competing phases and elements may have used any of our builds. Put on one zero, their energies agreed within 0.13 meV per atom in nine of ten, but about one magnetic run in fifty ended in another state."}, "notes": ["The moments are spins alone, and a site's is that within a sphere whose radius is about 0.4 of its atom's shortest bond.", "The values with spin–orbit coupling rest on a further run, with no atom moved and the spins started along c. All the others leave it out.", "The polarisation is averaged over about 0.1 eV.", "Moments that are too large can reverse the polarisation's sign, as they do in iron.", "In our tests r²SCAN made most magnetic metals' net moments too large, a few by over half. A weak moment can be several times too large, and even a large one may not be real."], "caution": "Some of these results are doubtful; see the notes after them.", "values": {"magnetic_order": "ferromagnetic", "kind_of_order_is_decided_in_this_method": false, "net_moment_μB_per_formula_unit": 4.28, "magnetisation_T": 0.8, "site_moments_μB": {"Pt": 0.1, "Mn": 4.14, "Ge": -0.03}, "spin_polarisation_at_fermi_level_percent": 25, "with_spin_orbit": {"sizes_of_spin_moments_μB": {"Mn": 4.14}, "net_spin_moment_μB_per_formula_unit": 4.28}, "without_it_on_the_same_k_points": {"sizes_of_spin_moments_μB": {"Mn": 4.15}, "net_spin_moment_μB_per_formula_unit": 4.28}, "list_of_orders": [{"order": "parallel spins", "energy_meV_per_magnetic_atom": 0}, {"order": "spins opposed in none of the Mn–Mn pairs at 3.36 Å, none at 3.59 Å and all at 5.53 Å", "energy_meV_per_magnetic_atom": 1.7}, {"order": "spins opposed in none of the Mn–Mn pairs at 3.36 Å, half at 3.59 Å and none at 5.53 Å", "energy_meV_per_magnetic_atom": 26}, {"order": "spins opposed in none of the Mn–Mn pairs at 3.36 Å, half at 3.59 Å and half at 5.53 Å", "energy_meV_per_magnetic_atom": 43}, {"order": "spins opposed in all of the Mn–Mn pairs at 3.36 Å, all at 3.59 Å and half at 5.53 Å", "energy_meV_per_magnetic_atom": 85}]}, "structure": {"cell": {"a": 3.367, "b": 10.52, "c": 7.067}, "sites": [["Pt", "8f", 0, 0.1277, 0.0427], ["Mn", "4c", 0, 0.4704, 0.25], ["Ge", "4c", 0, 0.7443, 0.25]], "relaxed_in": "r²SCAN", "starting_structure": "a calculated one from the Alexandria database"}, "ground_state": {"method": "r²SCAN", "program": "dft", "energy_above_hull_meV_per_atom": 79}, "notes_on_the_results": {"notes": ["By their coarse meshes of k-points, the list's energies can be several meV off.", "The magnetic order is undecided, since the lowest states are too close to rank with confidence. One of them has opposed spins and no net moment, and the values are for another.", "This is the lowest state found from ten collinear starts. The list's distances and energies, per Mn, are from rougher runs with fewer k-points, on the structure relaxed from parallel spins. With the two compared states relaxed and with the full k-points, the best other state lies 2.0 meV per Mn higher. The list leaves out further states, from +51 up."]}}